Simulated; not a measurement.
{"title": "The residual resistivity of WC (WC type) with vacancies on sites of W, 5.9 for each 100 of all its sites, which is 12% of its W sites", "composition, at.%": {"W": 46.9, "C": 53.1}, "the perfect crystal": "WC (WC type), P-6m2 (187)", "series": ["The residual resistivity of WC (WC type) with vacancies on sites of W", "The residual resistivity of WC (WC type) with defects, about 6 for each 100 of all the crystal's sites", "The residual resistivity of carbides with vacancies on sites of the other element, about 6 for each 100 of all the crystal's sites"], "method": "The Kubo–Greenwood formula, summed by our own script on the levels and velocities of plane-wave PAW DFT in VASP 6.6.1, in r²SCAN, PBEsol and LDA, all on structures that PBEsol relaxed at 520 eV on 2×2×2 k-points. Each method has one self-consistent run on each cell, on 8 other inequivalent k-points, at 400 eV, with a Gaussian smearing of 0.1 eV and the PBE PAW datasets C and W. The runs have no spin, and no moments were tried. A periodic cell conducts perfectly by itself, so each one's conductivity, as a mean over directions, was summed with an added scattering rate η of 0.1 to 0.5 eV (a Lorentzian's half width), and fitted to 1/(ρ + aη) + cη. The result is the cells' mean ρ, and the extrapolation is our own. The atoms are at rest, so it leaves out phonons, as well as grain boundaries, surfaces, spin–orbit coupling and localisation beyond the cell.", "structures found by": "Three supercells of different shapes each had 102 W and 102 C sites. In each, 12 random W atoms were taken out. Each cell was shaken and relaxed on the learned potential PET-MAD, and PBEsol then relaxed its atoms and its cell. The disorder is frozen in, and wasn't annealed. We didn't calculate whether the crystal would hold so much, or would hold it in this form, so a real film may instead have other defects, clusters or a second phase.", "our tests": "We compared about 680 of our results with about 3 defects for each 100 sites, in PBEsol, with the dilute limit by another method and program, which they needn't match exactly. In hosts with ample carriers, about 530 defects with no spin gave a median of 0.99 times that limit, with four fifths between 0.78 and 1.22 times, and all between 0.3 and 2.5. Another 70 weak scatterers, whose limit is under 5 µΩ·cm, gave 0.8 to 2.3 times, and 34 that were run with spin 0.2 to 1.9. In semimetals and other hosts with few carriers, 46 gave 0.1 to 3.3 times. That leaves out the cases that we call unresolved and ten whose guests lay in another place, and no larger amount was compared. The functionals share these errors, so their spread is no bound on them.", "lab check": "This method narrowly passed its lab check on crystals. r²SCAN (or PBEsol, for three with moments) was off by a factor of 1.32 on average, where our limit for passing is 1.35, against the measured residual resistivities of 21 crystals with 2 to 26% of vacancies or solutes. It gave 0.6 to 1.3 times the measured value, but 3.5 times for one nitride whose perfect crystal is unstable. It put in the right order all ten pairs that differ only in amount, and whose measured values differ by over 20%. None had interstitials or exchanged atoms, and none was of NiAl, TiN, Ru, Mo, Rh or Ir.", "results": {"r²SCAN": {"the residual resistivity, in µΩ·cm": 280, "the same from each cell alone, µΩ·cm": [295, 280, 266], "the same from η of 0.2 to 0.6 eV, µΩ·cm": 283, "the same for the perfect crystal, which should give zero, µΩ·cm": 1.4, "states at the Fermi level, per eV and atom": 0.27, "the perfect crystal's states there": 0.12}, "PBEsol": {"the residual resistivity, in µΩ·cm": 266, "the same from each cell alone, µΩ·cm": [282, 263, 252], "the same from η of 0.2 to 0.6 eV, µΩ·cm": 268, "the same for the perfect crystal, which should give zero, µΩ·cm": 1.1, "states at the Fermi level, per eV and atom": 0.29, "the perfect crystal's states there": 0.15}, "LDA": {"the residual resistivity, in µΩ·cm": 262, "the same from each cell alone, µΩ·cm": [278, 259, 249], "the same from η of 0.2 to 0.6 eV, µΩ·cm": 264, "the same for the perfect crystal, which should give zero, µΩ·cm": 0.9, "states at the Fermi level, per eV and atom": 0.29, "the perfect crystal's states there": 0.16}}, "the methods' range, as % of their mean": 7, "the resistivity over the number of defects for each 100 of all the sites, µΩ·cm": {"r²SCAN": 48, "PBEsol": 45, "LDA": 45}, "each element's rough share of the states at the Fermi level within the atoms' spheres, in r²SCAN, %": {"W": 80, "C": 20}, "the relaxed cells, in PBEsol": {"density, g/cm³": 14.2, "the perfect crystal's density, g/cm³": 15.8, "swelling over the perfect crystal with as many sites, % by volume (unsure by 0.5 points or more)": -1.2, "the largest principal strain of any cell against the perfect crystal, at equal volumes, % (unsure by up to 2 points)": 1.2, "rms move of the atoms from their sites, Å": 0.1, "shortest and typical distance from an atom of the first element to the nearest of the second, Å": {"W–W": [2.74, 2.79], "W–C": [1.97, 2.12], "C–C": [1.43, 2.74]}}, "the first cell": {"vectors, Å": [[8.732, -0.01, -8.361], [5.812, 10.075, 5.576], [7.264, -7.542, 8.339]], "atoms, Å": [["C", 15.96, -5.87, 1.38], ["C", 14.53, -3.36, -1.47], ["C", 4.45, -0.87, 4.07], ["C", 10.17, -5.86, 6.98], ["C", 2.83, 1.65, 1.38], ["C", 11.61, 1.7, -4.2], ["C", 8.75, -3.36, 4.16], ["C", 8.72, -3.35, 6.95], ["C", 17.44, -3.36, 1.4], ["C", 7.3, -0.83, 1.38], ["C", 7.28, -0.85, 4.15], ["C", 7.26, -0.85, 6.94], ["C", 13.08, -5.85, 4.19], ["C", 5.73, 1.67, -1.39], ["C", 5.82, 1.65, 1.39], ["C", 5.86, 1.62, 4.18], ["C", 14.51, 1.66, -1.49], ["C", 4.37, 4.3, 1.39], ["C", 4.35, 4.27, 4.25], ["C", 18.88, -0.83, 4.17], ["C", 11.63, -3.36, 1.33], ["C", 11.64, -3.36, 4.16], ["C", 11.63, -3.35, 7.0], ["C", 10.1, -0.83, -1.36], ["C", 10.2, -0.84, 1.33], ["C", 10.2, -0.86, 4.15], ["C", 10.17, -0.83, 6.94], ["C", 10.15, -0.84, 9.74], ["C", 8.71, 1.7, -4.14], ["C", 8.81, 1.65, -1.42], ["C", 8.79, 1.65, 1.46], ["C", 8.49, 1.55, 4.13], ["C", 8.62, 1.64, 6.97], ["C", 17.45, 1.67, 1.32], ["C", 7.27, 4.27, -1.38], ["C", 7.27, 4.36, 1.55], ["C", 7.38, 4.09, 4.07], ["C", 7.27, 4.09, 6.94], ["C", 13.0, -0.86, 9.72], ["C", 5.79, 6.8, 4.1], ["C", 14.51, 6.79, -1.42], ["C", 14.53, -3.36, 1.36], ["C", 14.53, -3.36, 4.2], ["C", 13.15, -0.9, -1.45], ["C", 13.08, -0.85, 1.33], ["C", 13.08, -0.85, 4.16], ["C", 13.08, -0.83, 6.99], ["C", 11.61, 1.79, -1.36], ["C", 11.7, 1.63, 1.28], ["C", 11.88, 1.54, 4.13], ["C", 11.7, 1.66, 6.97], ["C", 11.62, 1.69, 9.72], ["C", 20.34, 1.69, 4.13], ["C", 10.17, 4.2, -4.17], ["C", 10.16, 4.19, -1.31], ["C", 10.16, 4.27, 1.41], ["C", 10.29, 4.34, 4.22], ["C", 10.28, 4.16, 6.94], ["C", 10.24, 4.16, 9.68], ["C", 15.98, -0.82, 7.0], ["C", 8.75, 6.7, 1.44], ["C", 8.83, 6.6, 4.5], ["C", 8.7, 6.59, 6.26], ["C", 11.22, -3.18, -2.83], ["C", 7.26, 9.32, 4.25], ["C", 1.44, -0.78, 1.37], ["C", 15.98, -0.85, 1.37], ["C", 15.98, -0.84, 4.17], ["C", 14.53, 1.66, 1.36], ["C", 14.54, 1.67, 4.16], ["C", 14.53, 1.69, 6.95], ["C", 14.54, 1.79, 9.7], ["C", 13.01, 4.18, -1.36], ["C", 13.09, 4.18, 1.38], ["C", 13.22, 4.15, 4.09], ["C", 13.15, 4.18, 6.98], ["C", 13.08, 4.2, 9.72], ["C", 7.25, -5.87, 6.93], ["C", 11.61, 6.72, -1.38], ["C", 11.6, 6.74, 1.46], ["C", 11.67, 6.82, 4.13], ["C", 5.92, -3.29, 1.39], ["C", 5.89, -3.39, 4.17], ["C", 10.17, 9.23, 1.44], ["C", 4.37, -0.84, -1.38], ["C", 4.39, -0.77, 1.36], ["C", 17.45, 1.68, 4.15], ["C", 17.44, 1.69, 6.95], ["C", 15.94, 4.16, 1.35], ["C", 16.02, 4.18, 4.11], ["C", 16.01, 4.21, 6.93], ["C", 10.19, -5.87, 4.17], ["C", 14.27, 6.56, 1.32], ["C", 14.45, 6.65, 4.23], ["C", 8.75, -3.35, 1.35], ["C", 13.07, 9.24, -1.39], ["C", 7.27, -0.82, -4.18], ["C", 7.27, -0.83, -1.39], ["C", 18.89, 4.18, 4.11], ["C", 13.08, -5.87, 1.36], ["C", 11.61, -3.36, -1.46], ["C", 10.27, -0.36, -4.09], ["W", 15.98, -7.54, -0.01], ["W", 5.81, -5.04, 5.49], ["W", 8.69, 10.05, 2.82], ["W", 2.89, 0.02, 0.05], ["W", 2.92, 0.02, 2.87], ["W", 8.74, -5.03, 2.76], ["W", 8.73, -5.04, 5.56], ["W", 8.71, -5.02, 8.35], ["W", 7.29, -2.51, -0.01], ["W", 7.3, -2.53, 2.76], ["W", 7.29, -2.53, 5.54], ["W", 13.08, -7.53, 2.78], ["W", 5.8, 0.01, -2.77], ["W", 5.83, 0.07, 0.01], ["W", 5.82, -0.02, 2.75], ["W", 5.81, -0.03, 5.52], ["W", 4.37, 2.52, 0.13], ["W", 11.65, 5.02, -5.55], ["W", 11.63, -5.05, -0.08], ["W", 11.63, -5.03, 2.76], ["W", 11.62, -5.03, 5.6], ["W", 10.15, -2.5, -0.1], ["W", 10.2, -2.53, 2.74], ["W", 10.18, -2.52, 5.55], ["W", 10.16, -2.51, 8.36], ["W", 8.75, 0.01, -5.56], ["W", 8.77, -0.03, -2.77], ["W", 8.74, 0.05, -0.01], ["W", 8.74, 0.0, 2.76], ["W", 8.72, 0.02, 5.53], ["W", 8.7, -0.01, 8.33], ["W", 7.26, 2.52, -2.66], ["W", 7.28, 2.47, 2.65], ["W", 7.24, 2.48, 5.48], ["W", 5.84, 5.04, 0.07], ["W", 5.77, 5.08, 2.93], ["W", 14.52, -5.03, -0.04], ["W", 14.53, -5.03, 2.79], ["W", 13.12, -2.45, -2.94], ["W", 13.09, -2.52, -0.08], ["W", 13.08, -2.52, 2.76], ["W", 13.09, -2.5, 5.59], ["W", 11.64, 0.0, -0.15], ["W", 11.64, 0.02, 2.72], ["W", 11.64, 0.03, 5.55], ["W", 11.63, 0.01, 8.34], ["W", 11.6, 0.01, 11.12], ["W", 10.17, 2.5, -5.55], ["W", 10.18, 2.53, -2.74], ["W", 10.15, 2.51, 0.11], ["W", 10.18, 2.52, 8.2], ["W", 8.71, 5.04, -2.74], ["W", 8.7, 5.05, 0.07], ["W", 8.78, 5.08, 2.87], ["W", 8.86, 4.72, 5.67], ["W", 7.12, 7.55, 5.46], ["W", 15.99, -2.53, -0.03], ["W", 15.97, -2.52, 2.78], ["W", 14.53, -0.03, -0.06], ["W", 14.53, -0.02, 2.75], ["W", 14.53, 0.01, 5.59], ["W", 14.53, 0.02, 8.46], ["W", 13.03, 2.54, -2.93], ["W", 13.08, 2.51, -0.06], ["W", 13.09, 2.5, 2.74], ["W", 13.07, 2.54, 5.54], ["W", 13.1, 2.54, 8.34], ["W", 13.11, 2.51, 11.12], ["W", 11.63, 5.02, -2.76], ["W", 11.63, 5.04, 0.05], ["W", 11.64, 5.03, 2.92], ["W", 11.63, 5.07, 8.22], ["W", 10.16, 7.56, 0.05], ["W", 10.17, 7.55, 2.86], ["W", 10.34, 7.6, 5.68], ["W", 17.43, -0.01, 2.76], ["W", 17.42, 0.01, 5.57], ["W", 15.96, 2.51, -0.08], ["W", 15.98, 2.49, 2.73], ["W", 15.99, 2.52, 5.54], ["W", 15.99, 2.53, 8.35], ["W", 14.57, 5.06, -0.19], ["W", 14.57, 5.06, 2.71], ["W", 14.53, 5.01, 5.53], ["W", 13.06, 7.57, -2.79], ["W", 13.07, 7.56, 0.0], ["W", 13.11, 7.54, 2.78], ["W", 18.9, 2.5, 2.71], ["W", 18.89, 2.52, 5.54], ["W", 17.47, 4.94, 2.61]]}, "notes_on_the_results": {"doubts": ["Up to 2 of a cell's light atoms ended within 1.6 Å of another, and so are bonded to each other."]}, "run_times": ["relaxations with the learned potential PET-MAD, and not DFT, 4 runs (192 to 204 atoms): 20 to 74 s each on 4 vCPUs (Intel Xeon).", "PBEsol relaxation, in VASP, 4 runs (192 to 204 atoms): 679 to 3,767 s each on 32 vCPUs (AMD EPYC).", "r²SCAN single point with optical matrix elements, in VASP, 6 runs (192 to 204 atoms): 1,200 to 1,786 s each on 32 vCPUs (AMD EPYC).", "PBEsol single point with optical matrix elements, in VASP, 6 runs (192 to 204 atoms): 882 to 1,366 s each on 32 vCPUs (AMD EPYC).", "LDA single point with optical matrix elements, in VASP, 6 runs (192 to 204 atoms): 701 to 1,110 s each on 32 vCPUs (AMD EPYC, Intel Xeon)."]}